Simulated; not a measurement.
{"formula": "CoMn2Te4", "space_group": "C2/m", "property": "plasma frequency and Fermi velocity", "method": {"name": "r²SCAN", "program": "The DFT code and BoltzTraP2 26.3.1", "known_error": "In our tests on 28 metals, its plasma frequencies missed the measured ones by 13% in the median and were mostly too high, most of all in the magnets Fe and FeSn, at 1.7 and 2.6 times the measured."}, "notes": ["BoltzTraP2 interpolated the bands from 2684 irreducible k-points. The sums over the Fermi surface are at 300 K, without spin–orbit coupling. The plasma frequency is Drude's, unscreened. All electrons are taken to have one mean free path λ, which isn't calculated. Correlations that make electrons heavier are left out.", "These are the figures of the magnetic order that is given, and can change much with that order.", "The remaining notes are on the crystal's structure and ground state.", "r²SCAN can give a metal moments that are too large, or that the real one lacks, and can choose the wrong order."], "values": {"plasma_frequency_eV": 3.85, "rms_fermi_velocity_1e5_m_per_s": 6.07, "resistivity_times_mean_free_path_1e-16_ohm_m2": 21.5, "lowest_plasma_frequency_eV": 3.55, "highest_plasma_frequency_eV": 4.34, "resistivity_times_mean_free_path_along_best_axis_1e-16_ohm_m2": 17.9, "resistivity_times_mean_free_path_along_worst_axis_1e-16_ohm_m2": 26.0, "spin_polarisation_of_current_percent": 90}, "structure": {"cell": {"a": 13.463, "b": 4.095, "c": 6.984, "beta": 120.92}, "sites": [["Co", "2a", 0, 0, 0], ["Mn", "4i", 0.2539, 0, 0.2702], ["Te", "4i", 0.1128, 0, 0.4479], ["Te", "4i", 0.3767, 0, 0.0387]], "relaxed_in": "r²SCAN", "starting_structure": "a calculated one from the Alexandria database"}, "ground_state": {"method": "r²SCAN", "program": "dft", "energy_above_hull_meV_per_atom": 85, "magnetic_order": "ferromagnetic"}, "notes_on_the_results": {"notes": ["The plasma frequency is 4.34 eV at 14° from the normal to the bc plane, 3.61 along b and 3.55 at 14° from c, with a root mean square of 3.85.", "The resistivity times λ is 17.9 × 10⁻¹⁶ Ω m² at 8° from the normal to the bc plane, 22.3 along b and 26.0 at 8° from c, with a harmonic mean of 21.5.", "The mean plasma frequency is 3.75 eV for the majority spin and 0.86 eV for the minority spin, which add in squares. In these sums the two spins have 0.33 and 0.04 states per eV and atom, with root-mean-square velocities of 6.24 and 4.26 × 10⁵ m/s. With one relaxation time, the current's spin polarisation is 90%, in favour of the majority spin."]}, "run_times": {"this_property": ["r²SCAN single point with band energies, 11 runs (7 atoms, 560 k-points, spin-polarised): from 27 s (bands at 137 k-points) to 44 s (bands at 671 k-points) on 16 vCPUs (AMD EPYC), summing to 6.7 min.", "BoltzTraP2, band interpolation and Boltzmann transport, 4 runs (7 atoms, 9 bands): from 9 s (352 irreducible k-points) to 44 s (2,684 irreducible k-points) on 4 vCPUs (AMD EPYC), summing to 74 s.", "Together these used 1.9 vCPU-hours."]}}